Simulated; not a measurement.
{"property": "binding energies and charge levels of a defect pair", "host": "monoclinic ZrO₂", "formula": "ZrO2", "space_group": "P2_1/c", "defect": "Ca on a site of Zr next to Hf on a site of Zr", "symbol": "Ca_Zr–Hf_Zr", "method": "The defects' values and the gaps are calculated by DFT, and not measured. The main ones are the hybrid HSE06's, with PBE0's and r²SCAN's beside them where those were obtained. The program is the DFT code, a plane-wave PAW code, at 420 eV, with one mean-value k-point in each supercell. In every functional the cell is held at r²SCAN's lattice, and the host's sites and the distances between them are r²SCAN's. At each charge r²SCAN relaxed many starts in the small cell (sites, bonds made or broken, spins and random moves), and the best of those in the main cell. HSE06 then relaxed the best few at the charges that might be stable, with further starts where a carrier might settle on one atom. PBE0, whose gap is wider, relaxed HSE06's lowest states again. Charged cells have Kumagai and Oba's correction (Phys. Rev. B 89, 195205), by our own code, with the static permittivity. Band edges are the perfect crystal's in the same functional, a hybrid's from a coarse mesh plus r²SCAN's change to a fine one, and they aren't shifted to the measured gap. As a check of the size, r²SCAN's lowest structures were relaxed again in the large cell. There is no spin–orbit coupling, dispersion term or vibrational energy. Each run's spin is collinear and fixed. Open shells with no net spin were tried only on dangling bonds in a covalent crystal, or where some moments had turned over by themselves. Holes on separate anions were mostly tried only with parallel spins, so their net spin is undecided.", "known_error": "Against 60 measured levels of pairs, most of them in Si and none a deep one in an oxide, this method's HSE06 missed by 0.09 eV on average and by at most 0.42, so close levels or spins may be in the wrong order, and 14 of the 60 came out metastable or at or beyond a band's edge. Against 18 measured binding energies HSE06 missed by 0.21 eV on average and by at most 0.74, nearly always binding too strongly. Other functionals' values weren't checked against measurements. Levels in wide-gap oxides and nitrides are probably less sure, since they move with the share of exact exchange. The large cell moved about 95% of r²SCAN's levels and bindings by 0.09 eV or less, though it tends to move a layered host's further. Searching 61 defects again, with three times the random moves, found a lower state in HSE06 for 5 of them, by 0.2 to 0.5 eV, and at 7 of 183 stable charges.", "definitions": "The two parts are nearest neighbours of their kinds of site, and an interstitial lies beside its partner or on an atom beside it. A binding energy is the separate parts' energy less the pair's, so it's positive where they attract. At a fixed charge the parts share it in the cheapest way that their counted states allow, which may leave a hole (h⁺) or an electron (e⁻) to the crystal. At a given Fermi level each has its own stable charge, and electrons come and go at that level. A neutral defect is the lowest of its neutral state and its charged ones with their carriers given to the crystal, at the band's edge or self-trapped. Each charge has the lowest sites, shape and spin that were found for it, so a level may join states on unlike sites. Levels are thermodynamic. Stable charges, structures and unlabelled values are HSE06's. A level at or just beyond an edge is of a localised state, and may lie inside the real gap, above all where HSE06's is too narrow. Another functional's values are for the same charges, from its own valence band, and may lie outside its own gap. They're left out where no such state was obtained in it, or its lowest isn't counted. A state isn't counted if a carrier has over 30% of its weight spread on the far half of the atoms, so shallow, hydrogen-like levels are missing, and such a donor or acceptor shows as charged across the gap. Nor is one in which the host breaks down at an extreme charge, by joining its anions with more holes than the parts bring or by further atoms leaving their sites, though most that have a milder charge's shape do count, as do most pairs with v_O at +2. Such states weren't searched in full. A state's energy is its cell's less the perfect cell's, with its electrons exchanged at the valence band's top and no reservoir for its atoms. Its nearest atoms are in Å from its middle. An atom's moment is the spin in its share of the cell, which can be a neighbour's dangling bond's. A small v is a vacancy.", "notes_with_values_in_HSE06_unless_they_name_another_method": ["Some of these results are doubtful; see the notes after them."], "band_gap_eV": {"HSE06": 5.21, "PBE0": 5.97, "r2SCAN": 4.16}, "binding_energies": {"at_fixed_charge": [{"reaction": "Ca_Zr(0) + Hf_Zr(0) → Ca_Zr–Hf_Zr(0)", "binding_eV": {"HSE06": 0.0, "PBE0": 0.0, "r2SCAN": 0.01, "r2SCAN_in_the_large_cell": 0.01}}, {"reaction": "Ca_Zr(-2) + Hf_Zr(0) → Ca_Zr–Hf_Zr(-2)", "binding_eV": {"HSE06": 0.02, "PBE0": 0.02, "r2SCAN": 0.03, "r2SCAN_in_the_large_cell": 0.02}}], "by_fermi_level_in_HSE06": [{"fermi_level": "the host's own trapped hole's", "reaction": "Ca_Zr(0) + Hf_Zr(0) → Ca_Zr–Hf_Zr(0)", "doubt": "Undecided, since in HSE06 it would move by -0.7 eV with the rearranged states that aren't counted.", "binding_eV": {"HSE06": 0.0}}, {"fermi_level": "mid-gap", "reaction": "Ca_Zr(-2) + Hf_Zr(0) → Ca_Zr–Hf_Zr(-2)", "binding_eV": {"HSE06": 0.02}}, {"fermi_level": "the conduction band's bottom", "reaction": "Ca_Zr(-2) + Hf_Zr(0) → Ca_Zr–Hf_Zr(-2)", "binding_eV": {"HSE06": 0.02}}], "between_neutral_defects_in_HSE06": {"binding_eV": {"HSE06": 0.0}, "with_their_carriers_in_the_crystal": []}, "further_apart_in_r2SCAN": {"charge": -2, "about": "Some pairings beyond nearest neighbours, on the nearest pair's kinds of site, each relaxed once at its spin, with no search. A negative energy means that it's bound more strongly.", "pairings": [{"sites_apart_Å": 4.56, "energy_above_the_nearest_pair_eV": {"r2SCAN": 0.01}}]}}, "stable_charges_in_HSE06": [0, -2], "charge_transition_levels": [{"transition": "(0/-2)", "above_valence_band_eV": {"HSE06": 1.24, "PBE0": 1.63, "r2SCAN": 0.48, "r2SCAN_in_the_large_cell": 0.5}, "below_conduction_band_in_HSE06_eV": 3.96}], "levels_of_metastable_charges_between": [{"transition": "(0/-1)", "above_valence_band_eV": {"HSE06": 1.65, "r2SCAN": 0.75}, "below_conduction_band_in_HSE06_eV": 3.55}, {"transition": "(-1/-2)", "above_valence_band_eV": {"HSE06": 0.83, "r2SCAN": 0.21}, "below_conduction_band_in_HSE06_eV": 4.37}], "parts_alone": {"Ca_Zr": {"stable_charges_in_HSE06": [0, -2], "charge_transition_levels": [{"transition": "(0/-2)", "above_valence_band_eV": {"HSE06": 1.26, "PBE0": 1.64, "r2SCAN": 0.49, "r2SCAN_in_the_large_cell": 0.5}, "below_conduction_band_in_HSE06_eV": 3.95}], "levels_of_metastable_charges_between": [{"transition": "(0/-1)", "above_valence_band_eV": {"HSE06": 1.67, "PBE0": 2.05, "r2SCAN": 0.75, "r2SCAN_in_the_large_cell": 0.77}, "below_conduction_band_in_HSE06_eV": 3.54}, {"transition": "(-1/-2)", "above_valence_band_eV": {"HSE06": 0.85, "PBE0": 1.23, "r2SCAN": 0.23, "r2SCAN_in_the_large_cell": 0.24}, "below_conduction_band_in_HSE06_eV": 4.36}]}, "Hf_Zr": {"stable_charges_in_HSE06": [0], "charge_transition_levels": []}}, "states": [{"method": "HSE06", "charge": 0, "stable_for_fermi_levels_eV": [0.0, 1.24], "net_spin_μB": 0, "structure": "One Ca lies on a 7-fold site of Zr, with 7 O at 2.22 to 2.37 Å. One O lies between the sites, with 1 O at 1.44 Å, 2 Zr at 2.30 to 2.49 Å and 1 Ca at 2.31 Å. One Hf lies on a 7-fold site of Zr, with 7 O at 2.05 to 2.26 Å. A 3-fold site of O is empty, 2.18 Å from the Ca, 1.39 Å from the O and 3.82 Å from the Hf.", "energy_eV": {"HSE06": -9160.673}, "of_which_Kumagai_Oba_correction_eV": 0, "nearest_atoms": ["Ca 1.25 0.81 0.54", "O 0.14 -1.11 -0.12", "Hf -1.42 1.17 -1.66", "O 0.19 -0.23 -1.26", "O -0.04 2.49 -2.41", "O -0.71 1.78 0.19", "O -2.97 2.23 -0.74", "Zr -1.76 -1.99 0.82", "O -1.98 -0.36 -3.08", "O -2.43 2.17 -3.32", "O 1.99 2.27 2.05", "O -2.45 -0.45 -0.48", "O 2.42 2.30 -0.75", "Zr 0.87 -1.59 3.29", "O -0.87 -2.49 2.68", "O 2.25 -0.47 2.24", "O 2.86 -0.54 -0.56", "Zr 1.66 -1.59 -2.05", "O -0.58 -3.57 0.26", "O -0.37 -0.01 3.80", "O -0.05 -2.70 -2.43", "O 1.85 -3.08 1.94", "O -2.77 -0.40 2.13", "O 2.32 -3.08 -0.68"]}, {"method": "HSE06", "charge": -1, "stable_for_fermi_levels_eV": null, "net_spin_μB": 1, "structure": "One Ca lies on a 7-fold site of Zr, with 7 O at 2.21 to 2.42 Å. One Hf lies on a 7-fold site of Zr, with 7 O at 2.07 to 2.24 Å. Those two atoms are 3.96 Å apart. Its largest moments, in μB, are 0.86 on O.", "energy_eV": {"HSE06": -9159.019}, "of_which_Kumagai_Oba_correction_eV": 0.075}, {"method": "HSE06", "charge": -2, "stable_for_fermi_levels_eV": [1.24, 5.21], "net_spin_μB": 0, "structure": "One Ca lies on a 7-fold site of Zr, with 7 O at 2.21 to 2.42 Å. One Hf lies on a 7-fold site of Zr, with 7 O at 2.07 to 2.24 Å. Those two atoms are 3.99 Å apart.", "energy_eV": {"HSE06": -9158.186}, "of_which_Kumagai_Oba_correction_eV": 0.297, "nearest_atoms": ["Ca 0.21 -1.49 -1.31", "Hf -0.21 1.49 1.31", "O -1.94 0.39 1.02", "O -1.43 3.01 2.05", "O -0.99 2.19 -0.56", "O 0.96 0.05 0.21", "O 0.43 0.01 2.75", "O 1.34 2.66 0.34", "O -1.66 -0.37 -1.68", "O -1.02 -3.18 -0.53", "O 0.90 2.53 2.95", "O -0.61 -2.25 -3.35", "O 1.89 -2.74 -2.39", "O 1.42 0.12 -2.58", "O 1.42 -2.66 0.42"]}], "search": {"charges_tried": [-4, -3, -2, -1, 0, 1], "r2SCAN_relaxations_in_the_small_cell": 253, "r2SCAN_relaxations_in_the_main_cell": 24, "HSE06_relaxations": 22}, "host_crystal": {"lattice": "relaxed in r²SCAN", "primitive_cell_Å": ["5.1540 0.0000 -0.0098", "0.0000 5.2256 0.0000", "-0.8618 0.0000 5.2606"], "atoms_Å": ["Zr 0.9036 0.2201 1.5249", "Zr 3.3885 5.0055 3.7259", "Zr 3.8195 2.8328 1.0956", "Zr 0.4727 2.3927 4.1552", "O -0.1904 3.8812 2.7459", "O 4.4826 1.3444 2.5049", "O 4.0516 1.2684 5.1352", "O 0.2405 3.9572 0.1156", "O 1.6574 0.8734 3.4432", "O 2.6348 4.3522 1.8076", "O 2.2039 3.4861 4.4379", "O 2.0883 1.7394 0.8129"], "static_permittivity_in_r2SCAN_xx_yy_zz": [22.5, 21.0, 16.8], "supercells": {"small": {"atoms": 72, "nearest_image_Å": 9.6}, "main": {"atoms": 144, "nearest_image_Å": 12.5, "matrix": [[-1, -2, -1], [1, -2, 1], [-2, 1, 1]], "k_point": [0.23, -0.23, 0.208]}, "large": {"atoms": 288, "nearest_image_Å": 16}}}, "notes_on_the_results": {"notes_with_values_in_HSE06_unless_they_name_another_method": ["Ca_Zr–Hf_Zr(0) has more of the host's atoms off their sites than at -2, so its further carriers may be held by the rearranged host as much as by the defect.", "Ca_Zr–Hf_Zr(+1) has a state in which atoms of the host have joined or left their sites to take the further holes, which isn't counted. It would lie under the less positive charges for a Fermi level below 0.84 eV.", "Ca_Zr(0) has more of the host's atoms off their sites than at -2, so its further carriers may be held by the rearranged host as much as by the defect.", "Ca_Zr(+1) has a state in which atoms of the host have joined or left their sites to take the further holes, which isn't counted. It would lie under the less positive charges for a Fermi level below 0.85 eV.", "Ca_Zr(+2) has a state in which atoms of the host have joined or left their sites to take the further holes, which isn't counted. It would lie under the less positive charges for a Fermi level below 0.83 eV.", "In HSE06 the host traps a hole by itself, 0.17 eV from the band's edge, so a further one that a defect holds no more than 0.05 eV deeper isn't counted."]}, "run_times": ["search of many r²SCAN relaxations, four at a time, in the small cell, 9 runs (72 atoms): 413 to 2,677 s each on 16 vCPUs (AMD EPYC, Intel Xeon).", "r²SCAN relaxation, in the main cell, 26 runs: 39 to 444 s each on 8 vCPUs (AMD EPYC, Intel Xeon).", "HSE06 band edges, in the primitive cell (12 atoms): 15 s on 32 vCPUs (AMD EPYC).", "r²SCAN band edges, in the primitive cell, 2 runs (12 atoms): 4 to 33 s each on 32 vCPUs (AMD EPYC).", "HSE06 relaxation, in the main cell, 23 runs: 6 to 36 s each on one H100.", "r²SCAN relaxation, in the large cell, 3 runs: 4 to 6 s each on one H100.", "PBE0 relaxation, in the main cell, 3 runs: 6 to 7 s each on one H100.", "PBE0 band edges, in the primitive cell (12 atoms): 13 s on 32 vCPUs (AMD EPYC)."]}